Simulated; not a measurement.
{"formula": "Y3Ga5O12", "space_group": "Ia-3d", "property": "point defect", "of": {"defect": "interstitial Ga"}, "method": {"name": "HSE06 supercell at one k-point, with the atoms held where r²SCAN left them after a search in PBEsol, and corrected for its size", "program": "VASP 6.6.1, with our DFT code for the band gap and the permittivities, and pydefect 0.10.1 for the correction", "known_error": "This sort of defect wasn't checked systematically, but donors' levels deeper than 0.1 eV were 0.3 eV from measured ones on average, and anion vacancies' 0.5 eV."}, "notes": ["Charges from +3 to +1 were calculated, in a supercell of 80 atoms whose images lie 10.6 Å apart. There, at one mean-value k-point, away from Γ, VASP relaxed nine defect structures with PBEsol, and then, with r²SCAN, the best at each charge that the defect held. A relaxation stops, often at its first step in the second functional, once it is predicted to gain under 4 meV more in the first or 8 meV in the second, and that gain is counted. One that runs out of steps may have up to 50 meV left. The size correction (after Kumagai and Oba) uses a static permittivity of 12.5.", "Only its likeliest places were calculated, so a lower one may have been missed. Only the nearest neighbours are listed, so longer bonds may be left out.", "The remaining notes are on the crystal's structure and ground state.", "The gap in r²SCAN is typically 20 to 30% too narrow, by our tests."], "caution": "Some of these results are doubtful; see the notes after them.", "structure": {"cell": {"a": 12.282}, "sites": [["Y", "24c", 0.125, 0, 0.25], ["Ga", "16a", 0, 0, 0], ["Ga", "24d", 0.375, 0, 0.25], ["O", "96h", 0.0276, 0.0552, 0.6499]], "relaxed_in": "r²SCAN", "starting_structure": "a measured one from the Crystallography Open Database"}, "values": {"host_band_gap_eV": 5.35, "stable_charges": [3, 1, 0], "further_charges_may_be_stable": true, "transition_levels": [{"charges": "+3/+1", "above_valence_band_eV": 3.99, "below_conduction_band_eV": 1.36}, {"charges": "+1/0", "above_valence_band_eV": 5.32, "below_conduction_band_eV": 0.03, "kind": "shallow donor"}]}, "ground_state": {"method": "r²SCAN", "program": "our DFT code", "energy_above_hull_meV_per_atom": 0, "magnetic_order": "none"}, "notes_on_the_results": {"notes": ["VASP then ran HSE06 on four of the defect's structures and on the perfect cell, with the atoms held. Those are the states that were stable in r²SCAN or might become so, and the hybrid hasn't tested any other charge. The valence-band top is the perfect cell's highest level, moved by r²SCAN's step from its k-point to the true top, and the gap of 5.3 eV is HSE06's by our DFT code.", "As the Fermi level rises through the gap, the defect's charge goes from +3 to +1, then 0. (+3/+1) lies 3.99 eV above the valence-band top and 1.36 eV below the conduction-band bottom. It takes more than one electron at once (negative U), and there the charge +2 lies 0.19 eV higher. (+1/0) is shallow: no supercell had that charge, and a hydrogen-like model with a calculated band mass of 0.35 free-electron masses binds it by roughly 0.03 eV. No negative state was found to be stable in the gap.", "Counting from the valence-band top, the study from r²SCAN's energies, in the same gap, has (+3/+2) at 3.70 eV; (+2/+1) unsettled at 4.11 eV; (+1/0) shallow, about 0.03 eV from the conduction-band bottom by a hydrogen-like model. That study's energy at a charge of +2 isn't plain r²SCAN's, whose self-interaction tends to spread a carrier. The trapped electron's energy is taken from its orbital, as calculated in the same structure without that carrier. Not all of that study's levels are settled.", "At a charge of +3, it has 5 O at 1.79 to 2.10 Å, and one Ga atom has moved 1.3 Å away from it. At a charge of +1, it has 5 O at 1.80 to 2.13 Å, and one Ga atom has moved 1.3 Å away from it.", "With self-interaction taken out, the study in r²SCAN traps an electron 1.65 eV from the conduction-band bottom, at a charge of +2. Methods can differ by half an eV or more on such a carrier, even on one structure.", "No run was made at a charge of 0, so a deeper state there isn't ruled out. No run was made at a negative charge, since the search stops where PBEsol shows no level of the defect's own for more electrons, so such a state isn't ruled out.", "A shallow level's depth isn't the hybrid's own, since the model takes its mass and permittivity from the study in r²SCAN. HSE06 often makes so wide a gap too narrow, by a few tenths of an eV or, in the widest, by over 2 eV, so levels may lie further from one edge or both than is given, and one just inside the true gap may be missed."]}, "run_times": {"this_property": ["Our DFT code, r²SCAN single point (80 atoms, 3×3×3 k-mesh): 10 s on 16 vCPUs (AMD EPYC).", "Our DFT code, HSE06 single point (80 atoms, 2×2×2 k-mesh): 2.6 min on 32 vCPUs (AMD EPYC).", "Our DFT code, r²SCAN single point with band energies (80 atoms, 3×3×3 k-mesh, bands at 4 k-points): 16 s on 16 vCPUs (AMD EPYC).", "Our DFT code, r²SCAN DFPT Γ-point phonons, permittivity and Born charges with their ground state (80 atoms, 3×3×3 k-mesh, further k-points of its own for the field's response): 7.0 min on 16 vCPUs (AMD EPYC).", "pydefect, finite-size charge corrections, 24 runs: 2 to 4 s each on 4 vCPUs (AMD EPYC), summing to 65 s.", "Its runs, timed or not, include those on the perfect crystal, and the semilocal search for the defect's structures."]}}